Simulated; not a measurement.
{"formula": "FePt4", "space_group": "I4/m", "property": "magnetocrystalline anisotropy and orbital moments", "method": {"name": "r²SCAN with spin–orbit coupling, in the projected form, by second variation, summed by tetrahedra", "program": "dft", "known_error": "On 20 ferromagnetic metals in our tests, given their measured structures and orders, it had the measured easy direction for 16 and the anisotropy constant within a factor of two for 10, but another order can reverse its sign. r²SCAN has no unique form for spins that can tilt. On 60 random magnets with small cells, in the DFT code but with smearing, older PAW data and coarser k-meshes, the spin–orbit part in its multicollinear form, which we trust less, differed from the projected form's by a median of 21%, and had the other sign for 6. In the projected form, second variation came within 10% of self-consistent runs for 56 of the 58 of those that had both."}, "notes": ["The anisotropy field is 2K/M, the magnetic hardness is √(K/μ₀M²), and the bound on the energy product is for a coercivity as large as that field.", "With so heavy an element, second variation can be a third off a self-consistent result.", "The anisotropy is for 0 K, and includes the dipolar energy. We haven't tested the orbital moments against measurements.", "The remaining notes are on the crystal's structure and ground state.", "r²SCAN puts the magnetic metals Cr, Fe and Co too low in energy beside many of their compounds, so one that has been made can seem unstable, most of all where that element is among its competing phases.", "r²SCAN can give a metal moments that are too large, or that the real one lacks, and can choose the wrong order."], "structure": {"cell": {"a": 6.153, "c": 3.921}, "sites": [["Fe", "2a", 0, 0, 0], ["Pt", "8h", 0.2019, 0.3957, 0]], "relaxed_in": "r²SCAN", "starting_structure": "a calculated one from the Alexandria database"}, "values": {"anisotropy_constant_MJ_per_m3": 5.93, "anisotropy_energy_meV_per_magnetic_atom": 2.7, "easy_axis": "c", "direction_is_clear_of_the_k_point_error": true, "anisotropy_field_T": 20, "magnetic_hardness_parameter": 3.62, "bound_on_the_energy_product_kJ_per_m3": 113, "spin_magnetisation_T": 0.75, "orbital_moments_μB": {"spins along c": {"Fe": 0.067, "Pt": 0.08}, "spins along a": {"Fe": 0.068, "Pt": 0.079}}}, "ground_state": {"method": "r²SCAN", "program": "dft", "energy_above_hull_meV_per_atom": 65, "magnetic_order": "ferromagnetic"}, "notes_on_the_results": {"notes": ["Spin–orbit coupling is added to the collinear state by second variation. In r²SCAN the spin moments within atomic spheres are Fe 3.47, Pt 0.38 μB. The magnetic atoms are taken to be those of Fe.", "The easy axis is c. Spins at right angles to it, along a, cost 2.75 meV per magnetic atom more, so K = 5.93 MJ/m³, to within about 0.14 from the k-points and how they are summed.", "In meV per magnetic atom, the energy along a less that along c is made of +2.61 from spin–orbit coupling in second variation with smearing, +0.13 from removing the smearing and +0.01 from the dipolar fields between the atoms (without a sample's shape). Half the change in each element's spin–orbit energy is Fe +0.11, Pt +2.09. That splits what two elements cause together equally between them, and would add up to the first part if second order were exact.", "Orbital moments are means over a site's atoms, projected on orthogonalised (Löwdin) atomic orbitals, in second variation, and positive where parallel to the atom's spin.", "The dipolar part is summed over the spin density of the run without spin–orbit coupling. It leaves out each atom's field on itself, taking an atom to be all the points that lie nearest to it.", "In its projected form, r²SCAN sees the spin density only along the direction that is being tested, so a tilt of the spins away from that direction has no exchange field.", "The finest k-mesh has 19,440 points. The directions' energies are summed on it by tetrahedra, which have no smearing but converge more slowly with the k-mesh. The density, the spin and orbital moments and the elements' shares have a Gaussian smearing of 0.1 eV. The PAW data and the cutoff, of 627 eV, are the defaults of the DFT code."]}, "run_times": {"this_property": ["r²SCAN single point (5 atoms, 720 k-points, spin-polarised): 20 s on 4 vCPUs (Intel Xeon).", "NumPy and SciPy, dipolar sum over the spin density: 2 s on 4 vCPUs (Intel Xeon).", "r²SCAN single point with force-theorem magnetic anisotropy, continued from the converged state, 2 runs (5 atoms, 720 k-points, spin-polarised): 2.8 min (5,760-point k-mesh for the non-self-consistent bands) and 6.0 min (19,440-point k-mesh for the non-self-consistent bands) on 4 vCPUs (Intel Xeon).", "Together these used 36 vCPU-minutes."]}}